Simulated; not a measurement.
{"formula": "MnIr5", "space_group": "P2/m", "property": "surface energy and work function", "of": {"face": "(1 0 0)", "terminations": ["Mn, with Ir at 0.77 Å beneath it as cut", "Ir, with Ir at 0.80 Å, Ir at 1.57 Å, Ir at 2.34 Å and Ir at 3.13 Å beneath it as cut"]}, "method": {"name": "r²SCAN on a slab", "program": "dft", "known_error": "In our r²SCAN tests on four faces of Fe and Ni, work functions were 0.25 to 1.0 eV too low, and Fe's mean surface energy matched measurement; other magnets' are untested."}, "notes": ["The slab was started in the crystal's magnetic order, and no other was tried at the face.", "The surface stress is rough: in our test on one face of a metal, it went from 0.8 to 1.9 N/m with the mesh and the thickness.", "The moments are sizes, for each element's outermost atoms, however deep those lie. Each is within a sphere whose radius is about 0.4 of its atom's shortest bond, so a change in that bond at the face changes the value by that alone.", "The cut breaks 27.7 Ir–Ir (2.71 to 2.73 Å) and 27.7 Mn–Ir (2.69 to 2.71 Å) bonds per nm², for the two new faces together.", "The slab's two sides differ, so its energy and stress are their means, and any pair of numbers is in the order of the terminations.", "The slab is bare and stoichiometric. A learned potential (PET-OMat) chose its cut and starting positions, from which r²SCAN relaxed it, with its middle held. A reconstruction may have been missed, and no other thickness was tried.", "The values leave out spin–orbit coupling.", "The remaining notes are on the crystal's structure and ground state.", "r²SCAN can give a metal moments that are too large, or that the real one lacks, and can choose the wrong order."], "values": {"mean_surface_energy_J_per_m2": 2.78, "work_function_eV": [4.53, 5.23], "mean_tensile_surface_stress_averaged_over_directions_N_per_m": 2.7, "outer_atoms_move_out_from_slab_middle_A": [{"Mn": -0.1}, {"Ir": -0.14}], "moment_within_spheres_of_topmost_atoms_μB": [{"Mn": 4.06}, {"Mn": 3.52}], "their_moment_within_spheres_in_the_crystal_μB": [{"Mn": 3.55}, {"Mn": 3.55}]}, "structure": {"cell": {"a": 4.681, "b": 2.719, "c": 6.628, "beta": 90.3}, "sites": [["Mn", "1a", 0, 0, 0], ["Ir", "1e", 0.5, 0.5, 0], ["Ir", "2m", 0.3358, 0, 0.6697], ["Ir", "2n", 0.1651, 0.5, 0.3309]], "relaxed_in": "r²SCAN", "starting_structure": "a calculated one from the Alexandria database", "slab": {"atoms": 36, "thickness_A": 14.0, "surface_cell": {"a": 5.44, "b": 7.16, "gamma": 112.3}}}, "ground_state": {"method": "r²SCAN", "program": "dft", "energy_above_hull_meV_per_atom": 18, "magnetic_order": "antiferromagnetic"}, "notes_on_the_results": {"notes": ["Another cut of this face gives 2.77 J/m²."]}, "run_times": {"this_property": ["The learned potential PET-OMat, first guess at the structure, which DFT may not use (12 atoms): 9 s on 4 vCPUs (AMD EPYC).", "The learned potential PET-OMat, screening and relaxations of candidate slabs, 3 runs (at most 96 atoms): from 50 s (1 face) to 2.0 min (13 faces) on 16 vCPUs (Intel Xeon), summing to 3.8 min.", "r²SCAN relaxation in a fixed cell, 5 runs (spin-polarised, cell with vacuum): from 42 s (24 atoms, 49 k-points, 5 steps) to 4.3 min (72 atoms, 21 k-points, 5 steps) on 16 vCPUs, summing to 14 min.", "r²SCAN single point, 10 runs (spin-polarised): from 37 s (12 atoms, 10×10×10 k-mesh) to 4.7 min (72 atoms, 50 k-points, cell with vacuum) on 16 vCPUs, summing to 25 min.", "Together these used 11 vCPU-hours.", "These runs were for 5 cuts of its faces together."]}}